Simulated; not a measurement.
{"formula": "CaCrO4", "space_group": "I4_1/amd", "property": "Bader charges", "method": {"name": "r²SCAN, with Bader's analysis of the density", "program": "our DFT code", "known_error": "In our tests on over 100 crystals, our DFT code's and VASP's mean charges of an element differed by 0.01 e in the median, and by about 0.3 e at most, in perchlorates, where our DFT code's match a calculation with all the electrons."}, "notes": ["A Bader charge is not an oxidation state: in a salt it's usually smaller, and in an alloy it also counts how the atoms share the space.", "Our own script averages the atoms' charges, and gives any maximum of the density on a bond between two like atoms of a non-metal or metalloid to those atoms.", "The remaining notes are on the crystal's structure and ground state.", "In a chromate or an alkali metal's vanadate, the gap in r²SCAN can be too wide, as four were by 15 to 23% in our tests."], "structure": {"origin_choice": 2, "cell": {"a": 7.23, "c": 6.254}, "sites": [["Ca", "4a", 0, 0.75, 0.125], ["Cr", "4b", 0, 0.25, 0.375], ["O", "16h", 0, 0.0702, 0.2154]], "relaxed_in": "r²SCAN", "starting_structure": "a measured one from the Crystallography Open Database"}, "values": {"mean_charges_e": {"Ca": 1.66, "Cr": 2.2, "O": -0.97}, "mean_basin_volumes_Å3": {"Ca": 11.5, "Cr": 7.0, "O": 15.8}}, "ground_state": {"method": "r²SCAN", "program": "our DFT code", "energy_above_hull_meV_per_atom": 0, "magnetic_order": "none"}, "run_times": {"this_property": ["Our DFT code, r²SCAN single point with Bader charges (12 atoms, 256 k-points): 12 s on 4 vCPUs (Intel Xeon)."]}}